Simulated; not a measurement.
{"formula": "Sc2V2O7", "space_group": "Fd-3m", "property": "surface energy and band edges", "of": {"face": "(1 0 0)", "terminations": ["3 O (out of 5 O), with O at 0.37 Å beneath it as cut", "2 O (out of 5 O), with O at 0.37 Å beneath it as cut"]}, "method": {"name": "r²SCAN+U (U = 1 eV on V) on a slab", "program": "dft"}, "notes": ["The cut shares one plane's atoms unevenly between the two sides, and a face that ends in a whole plane can have very different values.", "The cut breaks 21.3 Sc–O (2.10 to 2.33 Å) and 8.5 V–O (1.91 Å) bonds per nm², for the two new faces together.", "The slab's two sides differ, so its energy and stress are their means, and any pair of numbers is in the order of the terminations.", "In the slab, the orbitals that have a U started from the crystal's own filling. The free atoms were slightly shaken. The outer ions' other fillings weren't searched, and one may lie lower.", "The slab is bare and stoichiometric. A learned potential (PET-OMat) chose its cut and starting positions, from which r²SCAN+U relaxed it, with its middle held.", "The remaining notes are on the crystal's structure and ground state.", "r²SCAN+U can choose the wrong magnetic order, or give one to a crystal that really has none.", "A U can give moments to a compound with one d electron that really has none, as it does the metal SrVO₃, and VO₂, whose ions really pair."], "caution": "Some of these results are doubtful; see the notes after them.", "values": {"mean_surface_energy_J_per_m2": null, "ionisation_energy_eV": null, "electron_affinity_eV": null}, "structure": {"origin_choice": 2, "cell": {"a": 9.694}, "sites": [["Sc", "16c", 0, 0, 0], ["V", "16d", 0.5, 0.5, 0.5], ["O", "8a", 0.125, 0.125, 0.125], ["O", "48f", 0.4128, 0.125, 0.125]], "relaxed_in": "r²SCAN+U (U = 1 eV on V)", "starting_structure": "a calculated one from the Alexandria database", "slab": {"atoms": 66, "thickness_A": 14.5, "surface_cell": {"a": 6.85, "b": 6.85, "gamma": 90.0}}}, "ground_state": {"method": "r²SCAN+U", "program": "dft", "energy_above_hull_meV_per_atom": 56, "magnetic_order": "ferromagnetic"}, "notes_on_the_results": {"notes": ["Those differ slightly, which adds to the error of any difference between the runs, and can by itself fail a check.", "The slab, or the cell that it's set against, may not have kept the crystal's state of spins and orbitals. So its figures are unreliable, and none is given as a value.", "The remaining notes are on the crystal's structure and ground state.", "Another structure of this formula, one from the Materials Project in space group C2/m, lies 38 meV per atom below the crystal.", "The gap depends on the magnetic order: on the k-points of the final runs in r²SCAN+U, an order with opposed spins at +5.1 meV per V has a gap about 0.4 eV wider than the given order's."], "on_the_method": {"known_error": "None applies, since it gives no value."}}, "run_times": {"this_property": ["The learned potential PET-OMat, first guess at the structure, which DFT may not use (22 atoms): 8 s on 4 vCPUs (Intel Xeon).", "The learned potential PET-OMat, screening and relaxations of candidate slabs, 6 runs: from 2.8 min (at most 96 atoms, 1 face) to 13 min (at most 200 atoms, 4 faces) on 16 vCPUs (AMD EPYC), summing to 42 min.", "r²SCAN+U single point, with its SCF unconverged (66 atoms, 25 k-points, spin-polarised, cell with vacuum): 29 min on 16 vCPUs (AMD EPYC).", "r²SCAN+U single point, with its SCF unconverged (66 atoms, 64 k-points, spin-polarised, cell with vacuum): 36 min on 32 vCPUs (AMD EPYC).", "r²SCAN+U single point, 5 runs (spin-polarised, cell with vacuum): from 20 min (66 atoms, 64 k-points) to 2.5 h (110 atoms, 48 k-points) on 32 vCPUs, summing to 5.3 h.", "r²SCAN+U single point, 4 runs (22 atoms, spin-polarised): from 44 s (150 k-points) to 86 s (180 k-points) on 4 vCPUs (AMD EPYC), summing to 3.8 min.", "r²SCAN+U single point, 16 runs (spin-polarised): from 48 s (22 atoms, 160 k-points) to 41 min (176 atoms, 10 k-points, cell with vacuum) on 16 vCPUs, summing to 2.5 h.", "r²SCAN+U single point, 7 runs (spin-polarised, cell with vacuum): from 9.4 min (132 atoms, 40 k-points) to 51 min (176 atoms, 32 k-points) on 32 vCPUs (AMD EPYC), summing to 3.4 h.", "r²SCAN+U single point, out of memory (66 atoms, 64 k-points, spin-polarised, cell with vacuum): 12 s on 16 vCPUs (AMD EPYC).", "r²SCAN+U relaxation in a fixed cell, 9 runs (spin-polarised): from 98 s (22 atoms, 175 k-points, 6 steps) to 29 min (132 atoms, 8 k-points, cell with vacuum, 29 steps) on 16 vCPUs (AMD EPYC), summing to 1.9 h.", "r²SCAN+U relaxation in a fixed cell (132 atoms, 24 k-points, spin-polarised, cell with vacuum, 6 steps): 12 min on 32 vCPUs (AMD EPYC).", "r²SCAN+U single point with band energies, 2 runs (22 atoms, bands at 1 k-point, spin-polarised): 10 s (3×3×3 k-mesh) and 14 s (5×5×5 k-mesh) on 4 vCPUs (AMD EPYC).", "HSE06 single point with band energies (22 atoms, 3×3×3 k-mesh, bands at 1 k-point, spin-polarised): 13 s on 16 vCPUs (AMD EPYC).", "Together these used 392 vCPU-hours.", "These runs were for 8 cuts of its faces together."]}}